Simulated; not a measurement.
{"formula": "Mg2GeSiN4", "space_group": "Pmn2_1", "property": "elastic stiffness", "method": {"name": "r²SCAN, from the stresses under strains of about 1% with the atoms relaxed, at 0 K", "program": "dft", "known_error": "In our tests of r²SCAN on semiconductors and insulators without moments, the bulk modulus was typically 6% from the measured one (167 crystals), and the shear modulus 4%, mostly too high (57)."}, "notes": ["The constants are the independent ones, in Voigt's notation, with x along a and y in the plane of a and b.", "The first three moduli are a polycrystal's, as Hill's means of Reuss's and Voigt's bounds, and they give the sound speeds and the Debye temperature. The hydrostatic bulk modulus is a single crystal's, in the limit of zero pressure. The minimum conductivity is Cahill's estimate of what vibrations alone would carry in the same solid fully disordered, at high temperature, and isn't the crystal's.", "An elastically stable crystal can still have unstable vibrations.", "The remaining notes are on the crystal's structure and ground state.", "The gap in r²SCAN is typically 20 to 30% too narrow, by our tests."], "structure": {"cell": {"a": 6.137, "b": 5.701, "c": 5.083}, "sites": [["Mg", "4b", 0.2497, 0.1688, 0], ["Ge", "2a", 0, 0.3494, 0.4904], ["Si", "2a", 0, 0.657, 0.99], ["N", "2a", 0, 0.377, 0.1261], ["N", "2a", 0, 0.6393, 0.6487], ["N", "4b", 0.2395, 0.8121, 0.0858]], "relaxed_in": "r²SCAN", "starting_structure": "a calculated one from the Alexandria database"}, "values": {"bulk_modulus_GPa": 174, "shear_modulus_GPa": 92.7, "young_modulus_GPa": 236, "poisson_ratio": 0.27, "elastically_stable": true, "elastic_constants_GPa": {"C11": 369, "C12": 89.8, "C13": 71.9, "C22": 327, "C23": 113, "C33": 322, "C44": 109, "C55": 81.1, "C66": 52.2}, "density_g_per_cm3": 3.83, "hydrostatic_bulk_modulus_GPa": 174, "bulk_modulus_bounds_GPa": [174, 174], "shear_modulus_bounds_GPa": [87.4, 98.0], "universal_anisotropy_index": 0.61, "bulk_over_shear_modulus": 1.88, "young_moduli_along_x_y_z_GPa": [339, 275, 278], "linear_compressibilities_along_x_y_z_per_TPa": [1.86, 1.84, 2.05], "longitudinal_sound_speed_km_per_s": 8.81, "transverse_sound_speed_km_per_s": 4.92, "mean_sound_speed_km_per_s": 5.47, "debye_temperature_K": 730, "minimum_lattice_thermal_conductivity_W_per_m_K": 2.1}, "ground_state": {"method": "r²SCAN", "program": "dft", "energy_above_hull_meV_per_atom": 55, "magnetic_order": "none"}, "run_times": {"this_property": ["r²SCAN relaxation in a fixed cell for the elastic constants, 7 runs (16 atoms, 120 k-points): from 13 s (1 step) to 2.6 min (4 steps) on 4 vCPUs, summing to 7.5 min."]}}